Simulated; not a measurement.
{"formula": "Mg6CdZnO8", "space_group": "P4/mmm", "property": "Seebeck coefficient against doping and temperature", "of": {"carriers": "electrons"}, "method": {"name": "Boltzmann equation at a constant relaxation time, on r²SCAN's bands with spin–orbit coupling", "program": "The DFT code and BoltzTraP2 26.3.1", "known_error": "In our only tests with gaps over 1 eV in r²SCAN, on three oxides and TiCoSb, whose gaps reach 2.2 eV, it fell short of all 14 measured coefficients, typically by a third. Our checks add no k-points between the lines that a note describes, so a value can occasionally be off by several times what they show, above all where many bands cross near an edge, as in a supercell."}, "notes": ["Each mass is that of one parabolic band with as many electrons and the same conductivity or Seebeck coefficient.", "The values without an axis are for grains of all orientations side by side.", "While one sign of carrier conducts, the coefficient depends on how the relaxation time changes with energy, and not on its length. The second set of values has scattering in proportion to the density of states, which in doped crystals missed measurements by more, nearly always falling short, and sometimes had the wrong sign.", "The highest power factor is sought among the dopings of 10¹⁷ to 10²¹ per cm³ that give the coefficient the carriers' own sign, and leave the Fermi level within 0.5 eV of the gap.", "Doping only moves the Fermi level in the static crystal's bands, which is crude at 10²¹ per cm³. Phonon drag and polarons are left out, and whether the crystal can be so doped or so heated isn't calculated.", "The remaining notes are on the crystal's structure and ground state.", "The gap of an oxide of Zn, Cd, In or tetravalent Sn in r²SCAN is often half the real one."], "caution": "Some of these results are doubtful; see the notes after them.", "values": {"net_doping_per_cm3": [1e+18, 1e+19, 1e+20, 1e+21], "seebeck_coefficient_microvolt_per_K": {"300 K": [-338, -156, -43, null], "600 K": [-428, -236, -82, null], "900 K": [-482, -287, -116, null]}, "seebeck_coefficient_with_scattering_by_density_of_states_microvolt_per_K": {"300 K": [-294, -119, -25, null], "600 K": [-381, -192, -52, null], "900 K": [-432, -239, -78, null]}, "seebeck_coefficient_by_axis_microvolt_per_K": {"a": {"300 K": [-338, -156, -43, null], "600 K": [-428, -236, -82, null], "900 K": [-482, -287, -117, null]}, "c": {"300 K": [-338, -156, -43, null], "600 K": [-428, -236, -82, null], "900 K": [-482, -286, -116, null]}}, "conductivity_over_relaxation_time_1e18_per_ohm_m_s": {"300 K": [0.093, 0.92, 8.5, null], "600 K": [0.09, 0.9, 8.4, null], "900 K": [0.088, 0.87, 8.3, null]}, "conductivity_over_relaxation_time_by_axis_1e18_per_ohm_m_s": {"a": {"300 K": [0.094, 0.93, 8.6, null], "600 K": [0.091, 0.9, 8.5, null], "900 K": [0.089, 0.88, 8.4, null]}, "c": {"300 K": [0.091, 0.9, 8.4, null], "600 K": [0.088, 0.88, 8.3, null], "900 K": [0.086, 0.85, 8.1, null]}}, "fermi_level_above_the_conduction_band_bottom_eV": {"300 K": [-0.03, 0.04, 0.25, null], "600 K": [-0.13, 0.01, 0.24, null], "900 K": [-0.24, -0.05, 0.23, null]}, "conductivity_mass_in_electron_masses": {"300 K": [0.3, 0.31, 0.33, null], "600 K": [0.31, 0.31, 0.33, null], "900 K": [0.32, 0.32, 0.34, null]}, "seebeck_mass_in_electron_masses": {"300 K": [0.3, 0.3, 0.31, null], "600 K": [0.3, 0.3, 0.31, null], "900 K": [0.3, 0.31, 0.31, null]}, "highest_power_factor_over_relaxation_time_1e10_W_per_m_K2_s": {"300 K": 2.3, "600 K": 6.3, "900 K": 11}, "doping_at_that_power_factor_per_cm3": {"300 K": 1e+19, "600 K": 4e+19, "900 K": 8e+19}, "seebeck_coefficient_at_that_power_factor_microvolt_per_K": {"300 K": -132, "600 K": -134, "900 K": -133}, "gap_of_these_bands_eV": 2.07}, "structure": {"cell": {"a": 4.32, "c": 8.57}, "sites": [["Mg", "1a", 0, 0, 0], ["Mg", "1b", 0, 0, 0.5], ["Mg", "4i", 0, 0.5, 0.2565], ["Cd", "1c", 0.5, 0.5, 0], ["Zn", "1d", 0.5, 0.5, 0.5], ["O", "2e", 0, 0.5, 0.5], ["O", "2f", 0, 0.5, 0], ["O", "2g", 0, 0, 0.25], ["O", "2h", 0.5, 0.5, 0.2651]], "relaxed_in": "r²SCAN", "starting_structure": "a calculated one from the Materials Project"}, "ground_state": {"method": "r²SCAN", "program": "dft", "energy_above_hull_meV_per_atom": 79, "magnetic_order": "none"}, "notes_on_the_results": {"notes": ["The bands have a gap of 2.07 eV, against a gap of 2.07 eV without spin–orbit coupling.", "Within 0.3 eV of their bottom, the conduction bands have minima at Γ (one valley).", "The sums count the calculated bands' states within 1.2 eV of the band edges, with BoltzTraP2's limit on the Fermi function's argument (fd._FD_XMAX) set to 60. For the second set, our script finds the mean squared velocity at each energy in bins of 0.005 meV, on up to eight randomly shifted k-meshes.", "BoltzTraP2 interpolated the bands from 297 k-points that symmetry leaves distinct, and misses further points near the edges by about 1 meV. The crystal's lattice planes lie up to 8.6 Å apart, so each k-point near a band edge was put on a line of 12 across the zone, at right angles to those planes. As a check, the sums were repeated with lines of half as many, and with a Fourier series that is smoother from one line to the next, each time with other random shifts. That changes the given tables of Seebeck coefficients and conductivities by 3% or less, with a coefficient's size taken as at least 86 μV/K and at most 500.", "A null Seebeck coefficient at one doping is where the Fermi level would lie over 0.5 eV beyond the gap, which wasn't calculated."]}, "run_times": {"this_property": ["r²SCAN+SOC single point with band energies, 3 runs (16 atoms, 64 k-points): from 12 s (bands at 32 k-points) to 21 s (bands at 88 k-points) on 16 vCPUs (AMD EPYC), summing to 47 s.", "r²SCAN+SOC single point with band energies (16 atoms, 64 k-points, bands at 152 k-points): 34 s on 16 vCPUs (Intel Xeon).", "BoltzTraP2, band interpolation and Boltzmann transport, 3 runs (16 atoms, 4 bands): from 5 s (297 irreducible k-points) to 10 s (217 irreducible k-points) on 4 vCPUs (AMD EPYC), summing to 23 s.", "BoltzTraP2, band interpolation and search for valleys (16 atoms, 4 bands, 151 irreducible k-points): 2 s on 4 vCPUs (Intel Xeon).", "Together these used 23 vCPU-minutes."]}}